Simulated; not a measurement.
{"formula": "AlCl3", "space_group": "C2/m", "property": "a calculation that gave no result", "of": "relaxed structure and ground state", "method": {"name": "AM05", "program": "VASP 6.6.1", "in_general": "The crystal is relaxed with density functional theory in VASP, a plane-wave PAW code, using AM05, a GGA functional, with spin. DFT starts from a learned potential's guess (PET-MAD or PET-OMat) where that lies near the starting structure, and from the starting structure too where the guess goes far. A few collinear magnetic orders are tried wherever a moment survives, and the relaxation keeps the starting symmetry unless such an order lowers it. All this is at 0 K, for perfectly ordered crystals, without zero-point energy, spin–orbit coupling, a Hubbard U or long-range dispersion forces. VASP gives the energies, forces and stresses, and our own optimiser moves the atoms and the cell, with the stress corrected for the finite cutoff."}, "notes": ["Its times may leave out other runs that it had begun."], "structure": {"relaxed_in": null, "starting_structure": "a measured one from the Crystallography Open Database", "before_relaxation": {"space_group": "C2/m", "cell": {"a": 5.914, "b": 10.234, "c": 6.148, "beta": 108.25}, "sites": [["Al", "4g", 0, 0.1662, 0], ["Cl", "4i", 0.2147, 0, 0.2263], ["Cl", "8j", 0.2482, 0.1787, 0.7752]]}}, "notes_on_the_results": {"notes": ["The electrons did not reach self-consistency."]}, "run_times": {"this_calculation": ["VASP, AM05 single point (8 atoms, 3×3×3 k-mesh, spin-polarised, light settings): 22 s on 16 vCPUs (AMD EPYC).", "The learned potential PET-OMat, finite-difference Hessian to precondition DFT's relaxation, 3 runs (8 atoms): 11 to 18 s each on 4 vCPUs, summing to 40 s.", "VASP, AM05 relaxation, 2 runs (8 atoms): 3.5 min (3×3×3 k-mesh, 14 steps) and 12 min (18 k-points, 10 steps) on 16 vCPUs (Intel Xeon).", "VASP, AM05 relaxation, with its SCF unconverged, 2 runs (8 atoms, 18 k-points): 9.3 to 10 min each on 16 vCPUs.", "VASP, check of an input that wasn't run, unfinished: 2 s on 16 vCPUs (AMD EPYC).", "Together these used 9.6 vCPU-hours."]}}